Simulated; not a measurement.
{"formula": "Ba2V2Te2O11", "space_group": "P2_1/m", "property": "relaxed structure and ground state", "method": {"name": "PBE", "program": "VASP 6.6.1", "in_general": "The crystal is relaxed with density functional theory in VASP, a plane-wave PAW code, using PBE, a GGA functional, with spin. DFT starts from a learned potential's guess (PET-MAD or PET-OMat) where that lies near the starting structure, and from the starting structure too where the guess goes far. A few collinear magnetic orders are tried wherever a moment survives, and the relaxation keeps the starting symmetry unless such an order lowers it. All this is at 0 K, for perfectly ordered crystals, without zero-point energy, spin–orbit coupling, a Hubbard U or long-range dispersion forces. VASP gives the energies, forces and stresses, and our own optimiser moves the atoms and the cell, with the stress corrected for the finite cutoff."}, "values": {"volume_Å3_per_atom": 17.02, "density_g_per_cm3": 4.63, "formation_energy_eV_per_atom": -2.186, "band_gap_eV": 3.24, "least_direct_gap_eV": 3.25, "magnetic_order": "none"}, "structure": {"cell": {"a": 7.658, "b": 7.771, "c": 9.75, "beta": 93.98}, "sites": [["Ba", "2e", 0.1367, 0.25, 0.3555], ["Ba", "2e", 0.8572, 0.25, 0.921], ["V", "2e", 0.3917, 0.25, 0.0787], ["V", "2e", 0.6863, 0.25, 0.5073], ["Te", "4f", 0.2834, 0.0353, 0.7432], ["O", "2e", 0.1961, 0.25, 0.6483], ["O", "2e", 0.336, 0.25, 0.8947], ["O", "2e", 0.4863, 0.25, 0.4314], ["O", "2e", 0.6173, 0.25, 0.1153], ["O", "2e", 0.6837, 0.25, 0.677], ["O", "4f", 0.0754, 0.5181, 0.8216], ["O", "4f", 0.1948, 0.5681, 0.5552], ["O", "4f", 0.3025, 0.0758, 0.1475]], "relaxed_in": "PBE", "starting_structure": "a measured one from the Crystallography Open Database", "before_relaxation": {"space_group": "P2_1/m", "cell": {"a": 7.508, "b": 7.669, "c": 9.571, "beta": 93.57}, "sites": [["Ba", "2e", 0.128, 0.25, 0.3601], ["Ba", "2e", 0.8707, 0.25, 0.9299], ["V", "2e", 0.3898, 0.25, 0.077], ["V", "2e", 0.6846, 0.25, 0.5144], ["Te", "4f", 0.2884, 0.0362, 0.739], ["O", "2e", 0.1929, 0.25, 0.6481], ["O", "2e", 0.3382, 0.25, 0.8904], ["O", "2e", 0.4839, 0.25, 0.437], ["O", "2e", 0.6163, 0.25, 0.1204], ["O", "2e", 0.6766, 0.25, 0.6842], ["O", "4f", 0.0812, 0.5203, 0.8214], ["O", "4f", 0.1947, 0.5665, 0.5503], ["O", "4f", 0.2966, 0.0747, 0.1442]]}}, "measured": ["Measured at an unlisted temperature: a = 7.508 Å, b = 7.669 Å, c = 9.571 Å and β = 93.57° (Zhang et al., Inorganic Chemistry, 2010; COD 4317374). The relaxed volume is 5.2% larger. In the measured cell, the relaxed fractional coordinates put every atom within 0.13 Å of its measured place."], "notes_on_the_results": {"notes": ["Relaxed Ba₂V₂Te₂O₁₁: space group P2_1/m, 34 atoms in the primitive cell, 17.02 Å³ per atom, 4.63 g/cm³", "Neighbours: Ba1 has 10 O at 2.73 to 3.16 Å. Ba2 has 8 O at 2.64 to 3.10 Å [1 more O at 3.69 Å]. V1 and V2 have 4 O at 1.65 to 1.82 Å [VO₄ tetrahedron, angles 103 to 112°]. Te has 4 O at 1.86 to 2.25 Å. O1 has 2 Te at 2.00 Å (113° apart) and 1 Ba at 2.86 Å. O2 has 1 V at 1.82 Å and 2 Te at 2.25 Å. O3, O4 and O5 have 1 V at 1.65 to 1.74 Å and 1 Ba at 2.64 to 2.73 Å. O6 has 1 Te at 1.86 Å and 3 Ba (1 at 2.88, 1 at 2.91 and 1 at 3.10 Å). O7 has 1 V at 1.81 Å, 1 Te at 2.07 Å (V–O–Te 117°) and 2 Ba at 3.08 and 3.16 Å. O8 has 1 V at 1.68 Å and 2 Ba at 2.81 and 2.87 Å. The shortest Ba–V distance is 3.44 Å.", "Formation energy: −2.186 eV per atom, from bcc Ba (space group Im-3m), bcc V (space group Im-3m), trigonal Te (space group P3_121) and O₂ molecules.", "Magnetism: no moments survive from a start with parallel spins.", "Band gap (PBE): 3.24 eV, indirect, from the zone-boundary point k = (0.5, 0, 0) to the zone-boundary point k = (0.5, 0, −0.5). The least direct gap is 3.25 eV, at the zone-boundary point k = (0.5, 0, −0.5). Here k is in the reciprocal axes of the conventional cell."]}, "run_times": {"this_calculation": ["The learned potential PET-OMat, first guess at the structure, which DFT may not use (34 atoms): 14 s on 4 vCPUs (Intel Xeon).", "VASP, PBE single point, 2 runs (34 atoms): 2.5 min (12 k-points, spin-polarised, light settings) and 3.2 min (36 k-points) on 32 vCPUs (Intel Xeon).", "The learned potential PET-OMat, finite-difference Hessian to precondition DFT's relaxation (34 atoms): 17 s on 4 vCPUs (AMD EPYC).", "VASP, PBE relaxation (34 atoms, 12 k-points, 5 steps): 12 min on 32 vCPUs (AMD EPYC).", "VASP, PBE single point with band energies (34 atoms, 3×3×3 k-mesh, bands at 77 k-points): 23 min on 32 vCPUs (AMD EPYC).", "Together these used 21 vCPU-hours."]}}